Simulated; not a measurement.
{"formula": "BaThV2O8", "space_group": "P-3m1", "property": "band gap", "method": {"name": "HSE06, without phonons or spin–orbit coupling, but for the values that name the coupling", "program": "dft"}, "notes": ["The change that spin–orbit coupling makes to the gap is from HSE06 made self-consistent with it."], "caution": "The crystal's structure or ground state is in some doubt; see the notes after the results.", "structure": {"cell": {"a": 5.767, "c": 7.666}, "sites": [["Ba", "1a", 0, 0, 0], ["Th", "1b", 0, 0, 0.5], ["V", "2d", "1/3", "2/3", 0.2241], ["O", "2d", "1/3", "2/3", 0.0104], ["O", "6i", 0.1692, 0.8308, 0.2973]], "relaxed_in": "r²SCAN", "starting_structure": "a calculated one from the Alexandria database"}, "values": {"band_gap_eV": 5.16, "gap_type": "direct", "valence_top_at": "Γ", "conduction_bottom_at": "Γ", "least_direct_gap_eV": 5.16, "band_gap_with_spin_orbit_eV": 5.14, "least_direct_gap_with_spin_orbit_eV": 5.14}, "ground_state": {"method": "r²SCAN", "program": "dft", "energy_above_hull_meV_per_atom": 56, "band_gap_eV": 4.01, "band_gap_with_spin_orbit_eV": 3.98, "magnetic_order": "none"}, "notes_on_the_results": {"notes": ["The remaining notes are on the crystal's structure and ground state.", "The crystal lies 56 meV per atom above another structure of this formula, one built by analogy with a form of BaThP₂O₈, in space group C2/c."], "on_the_method": {"known_error": "In our tests on 35 oxides of early transition metals to which it gave over 4 eV, HSE06's gap was always wider than the measured one, mostly an edge of absorption, by 1.0 eV on average."}}, "run_times": {"this_property": ["HSE06 single point with band energies (12 atoms, 36 k-points, bands at 3 k-points): 22 s on 16 vCPUs (AMD EPYC).", "HSE06 single point (12 atoms, 18 k-points): 6 s on 16 vCPUs (Intel Xeon).", "HSE06+SOC single point (12 atoms, 18 k-points): 38 s on 16 vCPUs (Intel Xeon).", "Together these used 18 vCPU-minutes."]}}